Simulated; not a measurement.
{"formula": "Ag3Sn4", "space_group": "C2/m", "property": "optical response and colour of a metal", "method": {"name": "r²SCAN", "program": "dft", "known_error": "In our tests on 21 metals, its reflectance near 633 nm missed the measured one by 4 percentage points in the median, but by 19 to 28 in copper, TiN and AuAl₂, and in an earlier test by 38 in VN."}, "notes": ["The spectrum is that of independent particles, without local fields or spin–orbit coupling. The free electrons' damping isn't calculated, but taken as 0.1 eV. The transitions between bands are smeared by 0.1 eV, and their lifetimes, which would smooth peaks and dips, are left out.", "A reflectance is a flat surface's at normal incidence, and the colour is that of its mirror reflection in daylight. They and ε are means over polarisations. The film is free-standing and has that mean ε, and the sunlight is AM1.5G. The sphere is far smaller than the wavelength, and a value for a range is a mean over photon energy.", "r²SCAN puts the filled d bands of Ag too high, so any transitions from them begin too low, in a true metal by some tenths of an eV.", "The lowest plasmon is taken as the first energy at which ε₁ rises through zero with an ε₂ under 2, or under 5 if that zero is sharp. The strongest peak of energy loss can lie far higher. Over 8 eV ε₁ often grazes zero, so the plasmon can be many eV wide, and another zero could have counted. Its energy hasn't been tested against measurement.", "The remaining notes are on the crystal's structure and ground state.", "r²SCAN puts grey tin, the reference for Sn, about 0.1 eV per atom too far below white tin, the metal (against the real difference in Mehl et al., arXiv:2010.07168). So a metal's formation energy can be about 0.1 eV too high for each Sn atom, as our fit to measured intermetallics also finds, with a wide scatter. That changes its energy above the hull only where elemental Sn is a competing phase."], "values": {"unscreened_plasma_energy_of_free_electrons_eV": 6.47, "least_unscreened_plasma_energy_over_polarisations_eV": 6.02, "polarisation_of_plasmon_and_onset": "in the direction in which the crystal conducts best", "lowest_plasmon_eV": 12.07, "interband_onset_eV": null, "reflectance_percent": {"450 nm": 73, "550 nm": 79, "633 nm": 78, "650 nm": 79}, "permittivity_at_633_nm": {"ε1": -23, "ε2": 20}, "interband_ε2": {"0.5 eV": 112, "0.75 eV": 89, "1 eV": 58, "1.25 eV": 45, "1.5 eV": 34, "2 eV": 19, "3 eV": 8.6, "5 eV": 4.0}, "plasmonic_quality_−ε1/ε2_at_633_nm": 1.2, "colour_CIELAB": {"L*": 91, "a*": -1, "b*": 4, "C*": 4}, "sunlight_absorbed_by_an_opaque_piece_percent": 21, "daylight_through_a_10_nm_film_percent": 20, "width_of_hyperbolic_range_eV": 0.0, "absorption_of_a_small_sphere_in_water_um2_per_um3": {"400 to 700 nm": 12, "700 to 1350 nm": 2.2}, "mean_interband_ε2_from_800_to_2500_nm": 65}, "structure": {"cell": {"a": 13.237, "b": 4.437, "c": 5.873, "beta": 107.9}, "sites": [["Ag", "2a", 0, 0, 0], ["Ag", "4i", 0.2147, 0, 0.3364], ["Sn", "4i", 0.1752, 0, 0.8186], ["Sn", "4i", 0.4402, 0, 0.6772]], "relaxed_in": "r²SCAN", "starting_structure": "a calculated one from the Alexandria database"}, "ground_state": {"method": "r²SCAN", "program": "dft", "energy_above_hull_meV_per_atom": 108, "magnetic_order": "none"}, "notes_on_the_results": {"notes": ["The free electrons' plasma energy is 6.47 eV (6.9 at 6° from c, 6.4 along b and 6.0 nearly perpendicular to the bc plane). The plasmon is given for light polarised in the direction in which the crystal conducts best. With the transitions between bands, the lowest plasmon lies at 12.07 eV, where that polarisation's ε₁ rises through zero and ε₂, with the free electrons' part, is 0.72.", "For light polarised in the direction in which the crystal conducts best, the ε₂ of the transitions between bands is already over 1 at 0.3 eV, the lowest energy that is looked at, so no onset is given. A clear window, in which it stays under 1 just above the plasmon, is looked for only where the plasmon lies under 5 eV.", "At 633 nm, depending on the polarisation, the reflectance runs from 76 to 82%, a contrast of 7 points by the unrounded values.", "The absorption of a small sphere of it in water has no strong, clear peak between 0.5 and 5 eV, but rises to 131 μm² per μm³ by 5 eV. The sphere's plasmon needs ε₁ near −3.5 and a small ε₂."]}, "run_times": {"this_property": ["r²SCAN single point with independent-particle optics (7 atoms, 400 k-points, 200-point k-mesh for the optics, 105 bands, k·p interpolation between the k-points): 1.9 min on 4 vCPUs (AMD EPYC)."]}}